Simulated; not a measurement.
{"formula": "Rh2Pt6Zn", "space_group": "P4_2/mnm", "property": "relaxed structure and formation energy", "method": {"name": "r²SCAN", "program": "dft", "known_error": "On alloys and other crystals with few anions or none in our tests, it missed measured formation enthalpies by 0.05 eV per atom and volumes by 1.5% on average. Its competing phases and elements may have used any of our builds. Put on one zero, their energies agreed within 0.13 meV per atom in nine of ten, but about one magnetic run in fifty ended in another state."}, "notes": ["A learned potential took the relaxation's first steps, and DFT finished it. No distortion of lower symmetry was looked for, except any that an order of spins or orbitals brings, so the crystal may be unstable against one.", "The values with spin–orbit coupling rest on a further run, with no atom moved. All the others leave it out.", "The hull is built from a list of measured and predicted phases of these elements, in the same method. Most of those were relaxed by a learned potential and then loosely by DFT, which in a few left the potential's cell as it was.", "In our tests the cohesive energies of 22 transition metals missed by 0.4 eV per atom on average, and a compound carries its elements' errors in proportion.", "The states at the Fermi level are averaged over about 0.1 eV.", "A label such as Pt1 counts that element's sites, in the structure's order.", "The formation energy is relative to fcc Rh, fcc Pt and hcp Zn.", "Our list of phases has no other structure of this formula, so none was compared."], "values": {"formation_energy_eV_per_atom": -0.158, "energy_above_hull_meV_per_atom": 28, "cohesive_energy_eV_per_atom": 5.32, "band_gap_eV": 0.0, "states_at_fermi_level_per_eV_per_atom": 1.02, "unenhanced_sommerfeld_coefficient_mJ_per_K2_per_mol_of_atoms": 2.4, "density_g_per_cm3": 18.07, "volume_Å3_per_atom": 14.72, "magnetic_order": "none", "formation_energy_with_spin_orbit_eV_per_atom": -0.151, "band_gap_with_spin_orbit_eV": 0.0, "states_at_fermi_level_with_spin_orbit_per_eV_per_atom": 1.01, "dimensions_of_bonding": 3, "is_polar": false, "nearest_neighbours_Å": {"Rh–Pt": 2.7, "Pt–Zn": 2.71}, "neighbours": {"Rh": "10 Pt at 2.70 to 2.80 Å and 2 Zn at 2.74 Å [cuboctahedron]", "Pt1": "4 Rh (2 at 2.70 and 2 at 2.80 Å), 2 Zn at 2.71 Å and 6 Pt (4 at 2.72 and 2 at 2.80 Å) [cuboctahedron]", "Pt2": "1 Zn at 2.71 Å, 8 Pt (2 at 2.72, 5 at 2.80 and 1 at 2.85 Å) and 3 Rh (2 at 2.73 and 1 at 2.76 Å) [cuboctahedron]", "Zn": "8 Pt at 2.71 Å and 4 Rh at 2.74 Å [cuboctahedron]"}, "shortest_distances_of_other_pairs_Å": {"Rh–Rh": 3.86, "Zn–Zn": 3.88}, "lowest_mixture_of_other_formulas": [{"formula": "Pt5Zn", "space_group": "Cmmm", "share_of_atoms": 0.667, "formation_energy_eV_per_atom": -0.267, "structure_is_from": "Alexandria"}, {"formula": "Rh3Pt", "space_group": "I4/mmm", "share_of_atoms": 0.222, "formation_energy_eV_per_atom": -0.023, "structure_is_from": "the Materials Project"}, {"formula": "RhPt", "space_group": "I4_1/amd", "share_of_atoms": 0.111, "formation_energy_eV_per_atom": -0.029, "structure_is_from": "Alexandria"}], "energy_above_that_mixture_meV_per_atom": 28}, "structure": {"cell": {"a": 8.26, "c": 3.884}, "sites": [["Rh", "4f", 0.3347, 0.3347, 0], ["Pt", "4g", 0.3385, 0.6615, 0], ["Pt", "8i", 0.0007, 0.3276, 0], ["Zn", "2a", 0, 0, 0]], "relaxed_in": "r²SCAN", "before_relaxation": {"source": "a calculated one from the Alexandria database", "space_group": "P4_2/mnm", "cell": {"a": 8.317, "c": 3.933}, "sites": [["Rh", "4f", 0.3345, 0.3345, 0], ["Pt", "4g", 0.3374, 0.6626, 0], ["Pt", "8i", 0.0007, 0.3278, 0], ["Zn", "2a", 0, 0, 0]]}}, "notes_on_the_results": {"notes": ["No lower state came from starting with parallel or opposed spins."]}, "run_times": {"relaxation_and_ground_state": ["The learned potential PET-MAD, first guess at the structure, which DFT may not use (18 atoms): 16 s on 4 vCPUs (AMD EPYC).", "r²SCAN single point, 11 runs (18 atoms): from 18 s (162 k-points, light settings) to 60 s (350 k-points) on 4 vCPUs (Intel Xeon), summing to 7.0 min.", "r²SCAN single point, 9 runs (spin-polarised, light settings): from 8 s (18 atoms, 108 k-points) to 71 s (36 atoms, 81 k-points) on 16 vCPUs, summing to 3.7 min.", "r²SCAN relaxation, 2 runs (18 atoms): 19 s (160 k-points, 5 steps) and 28 s (350 k-points, 4 steps) on 16 vCPUs (Intel Xeon).", "r²SCAN single point with band energies (18 atoms, 160 k-points, bands at 109 k-points): 12 s on 16 vCPUs (AMD EPYC).", "r²SCAN single point with density of states (18 atoms, 64 k-points, 512-point k-mesh for the density of states): 8 s on 16 vCPUs (AMD EPYC).", "r²SCAN+SOC single point with density of states (18 atoms, 64 k-points, 512-point k-mesh for the density of states): 61 s on 16 vCPUs (Intel Xeon).", "Together these used 2.0 vCPU-hours."]}}